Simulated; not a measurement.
{"formula": "ZrNiSb", "space_group": "P-6m2", "property": "plasma frequency and Fermi velocity", "method": {"name": "r²SCAN", "program": "The DFT code and BoltzTraP2 26.3.1", "known_error": "In our tests on 28 metals, its plasma frequencies missed the measured ones by 13% in the median and were mostly too high, most of all in the magnets Fe and FeSn, at 1.7 and 2.6 times the measured."}, "notes": ["BoltzTraP2 interpolated the bands from 300 irreducible k-points. The sums over the Fermi surface are at 300 K, without spin–orbit coupling. The plasma frequency is Drude's, unscreened. All electrons are taken to have one mean free path λ, which isn't calculated. Correlations that make electrons heavier are left out."], "caution": "The crystal's structure or ground state is in some doubt; see the notes after the results.", "structure": {"cell": {"a": 4.154, "c": 3.737}, "sites": [["Zr", "1a", 0, 0, 0], ["Ni", "1d", "1/3", "2/3", 0.5], ["Sb", "1f", "2/3", "1/3", 0.5]], "relaxed_in": "r²SCAN", "starting_structure": "a guess, made by putting other elements into a known structure and scaling its cell"}, "values": {"plasma_frequency_eV": 3.92, "rms_fermi_velocity_1e5_m_per_s": 3.79, "resistivity_times_mean_free_path_1e-16_ohm_m2": 12.9, "lowest_plasma_frequency_eV": 3.71, "highest_plasma_frequency_eV": 4.32, "resistivity_times_mean_free_path_along_best_axis_1e-16_ohm_m2": 9.9, "resistivity_times_mean_free_path_along_worst_axis_1e-16_ohm_m2": 15.3}, "ground_state": {"method": "r²SCAN", "program": "dft", "energy_above_hull_meV_per_atom": 138, "magnetic_order": "none"}, "notes_on_the_results": {"notes": ["The plasma frequency is 3.71 eV in the ab plane and 4.32 along c, with a root mean square of 3.92. On their own k-mesh, these sums have 0.76 states per eV and atom at the Fermi level.", "The resistivity times λ is 15.3 × 10⁻¹⁶ Ω m² in the ab plane and 9.90 along c, with a harmonic mean of 12.9.", "The remaining notes are on the crystal's structure and ground state.", "Another structure of this formula, one built by analogy with a form of TiNiSb, in space group F-43m, lies 101 meV per atom below the crystal.", "Another structure of this formula, one from the Materials Project in space group Pnma, lies 96 meV per atom below the crystal."]}, "run_times": {"this_property": ["r²SCAN single point with band energies, 3 runs (3 atoms, 1,100 k-points): from 18 s (bands at 300 k-points) to 34 s (bands at 320 k-points) on 4 vCPUs (Intel Xeon), summing to 73 s.", "BoltzTraP2, band interpolation and Boltzmann transport, 2 runs (3 atoms, 3 bands): 4 s (300 irreducible k-points) and 5 s (112 irreducible k-points) on 4 vCPUs (Intel Xeon).", "Together these used 5.5 vCPU-minutes."]}}